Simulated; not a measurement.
{"formula": "CuAuIn2S4", "space_group": "Fmm2", "property": "point defect", "of": {"defect": "Cr on Cu's site"}, "method": {"name": "HSE06 supercell at one k-point, with the atoms held where r²SCAN left them after a search in PBEsol, and corrected for its size", "program": "VASP 6.6.1, with our DFT code for the band gap and the permittivities, our DFT code for the step to the valence-band top, and pydefect 0.10.1 for the correction", "known_error": "Twelve levels of V to Ni in five semiconductors, none an oxide or halide, lay 0.2 eV too near the valence band on average and up to 0.75. Any check of this hybrid's levels against measurement, here or in the notes, used r²SCAN's step from the supercell's highest filled level to the valence-band top. None was repeated with the hybrid's own step, which is used here. That step is calculated in our DFT code, and is taken to be the same in VASP."}, "notes": ["Charges from +3 to −1 were calculated, in a supercell of 48 atoms whose images lie 10.6 Å apart. There, at one mean-value k-point, away from Γ, VASP relaxed 28 defect structures with PBEsol, and then, with r²SCAN, the best at each charge that the defect held. A relaxation stops, often at its first step in the second functional, once it is predicted to gain under 4 meV more in the first or 8 meV in the second, and that gain is counted. One that runs out of steps may have up to 50 meV left. The size correction (after Kumagai and Oba) uses a static permittivity of 10.2 to 12.8 by axis.", "Where Cr has a partly filled d or f shell, its levels are less sure, since its structures and spins come from semilocal functionals, and a hybrid too can misplace such a shell.", "Only the nearest neighbours are listed, so longer bonds may be left out.", "The remaining notes are on the crystal's structure and ground state.", "r²SCAN puts Cu's and Ag's filled d levels too high, so such a compound's gap is typically 0.6 to 1.1 eV too narrow, and can close."], "values": {"host_band_gap_eV": 1.75, "stable_charges": [1, 0], "transition_levels": [{"charges": "+1/0", "above_valence_band_eV": 1.38, "below_conduction_band_eV": 0.37}]}, "structure": {"cell": {"a": 7.994, "b": 7.987, "c": 11.441}, "sites": [["Cu", "4a", 0, 0, 0], ["Au", "4a", 0, 0, 0.4008], ["In", "8b", 0.25, 0.25, 0.2263], ["S", "8c", 0, 0.2469, 0.0972], ["S", "8d", 0.2151, 0, 0.8612]], "relaxed_in": "r²SCAN", "starting_structure": "a calculated one from the Alexandria database"}, "ground_state": {"method": "r²SCAN", "program": "our DFT code", "energy_above_hull_meV_per_atom": 51, "magnetic_order": "none"}, "notes_on_the_results": {"notes": ["VASP then ran HSE06 on four of the defect's structures and on the perfect cell, with the atoms held. Those are the states that were stable in r²SCAN or might become so, with any other spin that lay lowest in PBEsol but that neither of the two could hold, and the hybrid hasn't tested any other charge. The valence-band top is the perfect cell's highest level, moved by HSE06's own step from its k-point to the true top, and the gap of 1.8 eV is HSE06's by our DFT code. These values leave out spin–orbit coupling, which hardly changes the ground state's gap. The step from the perfect cell's highest filled level to the valence-band top is 0.11 eV, by two HSE06 runs in our DFT code on r²SCAN's structures: the perfect supercell at its one k-point, and the crystal's own cell on a k-mesh. Having only one k-point shifts that level, usually downwards through the exact exchange, and counting the step from it cancels that error.", "As the Fermi level rises through the gap, the defect's charge goes from +1 to 0. (+1/0) lies 1.38 eV above the valence-band top and 0.37 eV below the conduction-band bottom. No negative state was found to be stable in the gap.", "Counting from the valence-band top, the study from r²SCAN's energies, in the same gap, has (+2/+1) at 0.36 eV; (+1/0) at 1.30 eV.", "At a charge of +1, with four unpaired electrons and 94% of the atoms' spin on one Cr, it has 4 S at 2.38 to 2.41 Å, where Cu had 4 S at 2.26 to 2.34 Å, and 2 Au atoms have moved 1.6 Å off their sites. At a charge of 0, with five unpaired electrons and 90% of the atoms' spin on one Cr, it has 4 S at 2.43 Å, where Cu had 4 S at 2.26 to 2.34 Å, and lies 0.3 Å off the site, and 2 Au atoms have moved 1.6 Å off their sites.", "In HSE06 some of the charge is in a band at a charge of −1, so that state is left out."]}, "run_times": {"this_property": ["Our DFT code, r²SCAN single point (8 atoms, 4×4×4 k-mesh): 11 s on 4 vCPUs (Intel Xeon).", "Our DFT code, HSE06 single point with band energies (8 atoms, 75 k-points, bands at 1 k-point): 56 s on 16 vCPUs (Intel Xeon).", "Our DFT code, r²SCAN single point with band energies (8 atoms, 5×5×5 k-mesh, bands at 4 k-points): 10 s on 4 vCPUs (Intel Xeon).", "Our DFT code, r²SCAN DFPT Γ-point phonons, permittivity and Born charges with their ground state (8 atoms, 128 k-points, 432-point k-mesh for the density and further k-points of its own for the field's response): 2.1 min on 16 vCPUs (Intel Xeon).", "pydefect, finite-size charge corrections, 32 runs: 2 to 3 s each on 4 vCPUs, summing to 80 s.", "Our DFT code, HSE06 single point of the perfect supercell for the step to the valence-band top (48 atoms, 1 k-point): 14 s on 16 vCPUs (Intel Xeon).", "Our DFT code, HSE06 single point with band edges for the step to the valence-band top (8 atoms, 125 k-points): 16 s on 16 vCPUs (Intel Xeon).", "Its runs, timed or not, include those on the perfect crystal, and the semilocal search for the defect's structures."]}}